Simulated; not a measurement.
{"formula": "Zr6AlSe2", "space_group": "Pnnm", "property": "relaxed structure and formation energy", "method": {"name": "r²SCAN", "program": "dft", "known_error": "On compounds other than oxides and halides in our tests, it missed measured formation enthalpies by 0.06 eV per atom and volumes by 1.6% on average. Its competing phases and elements may have used any of our builds. Put on one zero, their energies agreed within 0.13 meV per atom in nine of ten, but about one magnetic run in fifty ended in another state."}, "notes": ["A learned potential took the relaxation's first steps, and DFT finished it. No distortion of lower symmetry was looked for, except any that an order of spins or orbitals brings, so the crystal may be unstable against one.", "The hull is built from a list of measured and predicted phases of these elements, in the same method. Most of those were relaxed by a learned potential and then loosely by DFT, which in a few left the potential's cell as it was.", "In our tests the cohesive energies of 22 transition metals missed by 0.4 eV per atom on average, and a compound carries its elements' errors in proportion.", "The states at the Fermi level are averaged over about 0.1 eV.", "A label such as Zr1 counts that element's sites, in the structure's order.", "The formation energy is relative to ω-Zr (lower in r²SCAN than its usual form), fcc Al and trigonal Se.", "Our list of phases has no other structure of this formula, so none was compared."], "structure": {"cell": {"a": 12.842, "b": 15.711, "c": 3.716}, "sites": [["Zr", "4g", 0.026, 0.1067, 0], ["Zr", "4g", 0.082, 0.5736, 0], ["Zr", "4g", 0.3141, 0.7089, 0], ["Zr", "4g", 0.3511, 0.4773, 0], ["Zr", "4g", 0.3845, 0.9196, 0], ["Zr", "4g", 0.4029, 0.2433, 0], ["Al", "4g", 0.2556, 0.0869, 0], ["Se", "4g", 0.059, 0.2892, 0], ["Se", "4g", 0.189, 0.8498, 0]], "relaxed_in": "r²SCAN", "before_relaxation": {"source": "a guess, made by putting other elements into another crystal's structure, and relaxing or resizing it with learned potentials", "space_group": "Pnnm", "cell": {"a": 12.859, "b": 15.727, "c": 3.731}, "sites": [["Zr", "4g", 0.0256, 0.1046, 0], ["Zr", "4g", 0.0796, 0.5739, 0], ["Zr", "4g", 0.3107, 0.7053, 0], ["Zr", "4g", 0.3437, 0.4772, 0], ["Zr", "4g", 0.3809, 0.9177, 0], ["Zr", "4g", 0.408, 0.2425, 0], ["Al", "4g", 0.2597, 0.0868, 0], ["Se", "4g", 0.0639, 0.2887, 0], ["Se", "4g", 0.1875, 0.8467, 0]]}}, "values": {"formation_energy_eV_per_atom": -0.854, "energy_above_hull_meV_per_atom": 0, "cohesive_energy_eV_per_atom": 5.61, "band_gap_eV": 0.0, "states_at_fermi_level_per_eV_per_atom": 0.63, "unenhanced_sommerfeld_coefficient_mJ_per_K2_per_mol_of_atoms": 1.48, "density_g_per_cm3": 6.49, "volume_Å3_per_atom": 20.83, "magnetic_order": "none", "dimensions_of_bonding": 3, "is_polar": false, "nearest_neighbours_Å": {"Zr–Se": 2.74, "Zr–Al": 2.8}, "neighbours": {"Zr1": "2 Se at 2.84 and 2.90 Å, 1 Al at 2.97 Å and 11 Zr at 3.17 to 3.72 Å", "Zr2": "2 Al at 2.80 Å, 1 Se at 2.81 Å and 11 Zr (7 at 3.08 to 3.25 and 4 at 3.66 to 3.77 Å)", "Zr3": "3 Se (1 at 2.74 and 2 at 2.77 Å), 2 Al at 2.82 Å and 10 Zr at 3.20 to 3.72 Å", "Zr4": "2 Se at 2.78 Å, 2 Al at 2.88 Å and 11 Zr (4 at 3.17 to 3.20 and 7 at 3.66 to 3.77 Å)", "Zr5": "3 Se (1 at 2.74 and 2 at 2.86 Å), 10 Zr at 3.08 to 3.74 Å and 1 Al at 3.11 Å", "Zr6": "4 Se (2 at 2.76 and 2 at 2.78 Å), 1 Al at 3.10 Å and 11 Zr at 3.25 to 3.74 Å", "Al": "9 Zr at 2.80 to 3.11 Å", "Se1": "8 Zr at 2.77 to 2.90 Å", "Se2": "7 Zr at 2.74 to 2.84 Å"}, "shortest_distances_of_other_pairs_Å": {"Al–Al": 3.72}, "lowest_mixture_of_other_formulas": [{"formula": "Zr2Se", "space_group": "Pnnm", "share_of_atoms": 0.667, "formation_energy_eV_per_atom": -1.058, "structure_is_from": "the Materials Project"}, {"formula": "Zr3Al", "space_group": "Pm-3m", "share_of_atoms": 0.178, "formation_energy_eV_per_atom": -0.309, "structure_is_from": "the Materials Project"}, {"formula": "Zr4Al3", "space_group": "P6/mmm", "share_of_atoms": 0.156, "formation_energy_eV_per_atom": -0.512, "structure_is_from": "the Materials Project"}], "energy_above_that_mixture_meV_per_atom": -14}, "notes_on_the_results": {"notes": ["Through its 1 to 4 Se, each Zr shares a face with 0 to 1 Zr, edges with 0 to 7 Zr, and corners with 7 to 15 Zr (Zr–Se–Zr 67 to 144°). That count leaves out Al.", "The relaxed crystal is itself among the listed phases, one built by analogy with a form of Zr₆FeSe₂.", "No lower state came from starting with parallel or opposed spins. The first, coarse run had moments, which died in the relaxation."]}, "run_times": {"relaxation_and_ground_state": ["The learned potential PET-MAD, first guess at the structure, which DFT may not use (36 atoms): 11 s on 4 vCPUs (AMD EPYC).", "r²SCAN single point (36 atoms, 12 k-points, spin-polarised): 2.5 min on 4 vCPUs (Intel Xeon).", "r²SCAN single point, 11 runs: from 17 s to 86 s (both of those: 36 atoms, 60 k-points, spin-polarised, light settings) on 16 vCPUs, summing to 9.3 min.", "r²SCAN relaxation, 2 runs (36 atoms, 60 k-points, spin-polarised): 2.1 min (7 steps) and 2.3 min (8 steps) on 16 vCPUs (Intel Xeon).", "r²SCAN single point with band energies (36 atoms, 72 k-points, bands at 84 k-points): 1.8 min on 16 vCPUs (Intel Xeon).", "Together these used 4.3 vCPU-hours."]}}